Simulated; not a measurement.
{"material": "rutile TiO₂ with 1 Al for Ti and 1 V for Ti in 8 formula units, in the lowest arrangement found, stress-free", "wanted": "its permittivity, soft modes and gap, as a capacitor's dielectric", "series": ["rutile TiO₂ with 1 Al for Ti in 8 formula units, made neutral, in the lowest arrangement found, stress-free: what makes it neutral changes", "rutile TiO₂ with 1 Al for Ti and 1 M for Ti in 8 formula units, in the lowest arrangement found, stress-free: M changes", "rutile TiO₂ with n times 1 Al for Ti and 1 V for Ti, in the lowest arrangement found, stress-free: the share changes", "rutile TiO₂ with 1 M for Ti and 1 V for Ti in 8 formula units, in the lowest arrangement found, stress-free: M changes"], "method": "Plane-wave PAW DFT in VASP 6.6.1 (a patched build, r10), at 0 K and without spin, in a neutral periodic cell, Ti₆AlVO₁₆. It has a cutoff of 600 eV, mostly the GW potentials, a correction for Pulay stress, and 16 k-points, moved a quarter of a step off Γ. The learned potential PET-MAD relaxed all 4 distinct arrangements of the added and missing atoms. It then searched for distortions from 37 shaken starts, and PBEsol relaxed its lowest 3 minima and went on from the lowest. Each functional relaxed the atoms and the lattice itself, and went on downhill wherever a vibration at Γ was unstable, alone or with a strain, whose stiffness was taken from the learned potential. So only distortions with this cell's period were tried. Force constants are by central differences: along all 69 directions in PBEsol, and along the soft and polar ones (9 in r²SCAN+rVV10 and 8 in the LDA) in the others, with PBEsol's between the rest. Optical permittivities and Born charges are by perturbation theory, which VASP doesn't have for meta-GGAs. So each permittivity that is labelled r²SCAN+rVV10 has that functional's structure and forces, but PBEsol's optical part and Born charges on that structure. For fields of 1 MV/cm, the atoms are relaxed at fixed strain under the field's forces on their zero-field Born charges, with the symmetry that the field leaves. Gaps are on a finer mesh through Γ. A hybrid's is for the r²SCAN+rVV10 structure, as PBEsol's gap there plus the hybrid's change from it on a coarse mesh. The dielectric-dependent hybrid is PBE0 with its share of exact exchange set to 1 over PBEsol's mean optical permittivity there.", "definitions": "Permittivities are relative and at fixed strain, for one domain with classical ions at 0 K, and have no part from moving walls, hopping defects or carriers. a, b and c are the conventional axes of the ideal rutile structure, as this cell deforms them. Where it shears them, values along a, b and c are along the three perpendicular directions that lie nearest to them. A mean is a third of the trace. A numerical range is for every force constant being 0.1 eV/Å² stiffer or softer, and a permittivity is given as over a value where a direction that carries a dipole is too flat to resolve. The permittivity between two fields is the change in electric displacement over the change in field, each applied to the relaxed cell. An axis's soft mode is the lowest transverse vibration that gives at least a tenth of the ions' permittivity along it, or else the one that gives most. Where several give about a tenth, a slight change in the forces can change which that is. A negative frequency is an imaginary one. A polar distortion is one that allows a polarisation which the ions on their ideal sites wouldn't, and may be only a dopant's off-centring. Shifts are from the nearest ideal sites, less the anions' mean shift. Their polarisation has no part from the electrons, and includes that of the atoms that move around a dopant or vacancy, which isn't ferroelectricity. Space groups hold within 0.012 Å, and coordinations are Hoppe's effective ones. A cell's framework is the bonds of the cations on Ti's sites, up to 1.3 times each one's mean length. The cell counts as its phase while it keeps most of the ideal framework's bonds, gains few others, and keeps roughly its shape, so it may be tilted, distorted, or rebuilt around a dopant.", "known_errors": ["Against measurements, where the first method is judged by marks that were set beforehand. In these checks alone, a cell with any polar distortion counts as having a 1/ε of 0, since none of the measured crystals is ferroelectric.", "1/ε of rutile, anatase, SnO₂ and GeO₂ at room temperature, in r²SCAN+rVV10, PBEsol and the LDA: 7 values are off by a mean 27%, 31% and 21%, or with signs −23%, −31% and −19% (mark 20%). That misses.", "1/ε of rutile, titanates and BaZrO₃ under 50 K, in r²SCAN+rVV10, PBEsol and the LDA: 6 values are off by a mean 32%, 49% and 31%, or with signs −27%, −49% and −2.7% (mark 20%). That misses.", "1/ε between undoped oxides or their axes, in r²SCAN+rVV10, PBEsol and the LDA: 20 changes are off by 23%, 24% and 26% of their mean size (mark 50%); the sign is right in 20, 20 and 20 of 20 (mark 80%). That passes. Scored again afterwards, with each polar cell's own permittivity: 20 changes are off by 24%, 26% and 26% of their mean size; the sign is right in 20, 19 and 20 of 20.", "1/ε with doping or alloying, in rutile, perovskites and MgO, where Al in rutile has only a sign, in r²SCAN+rVV10, PBEsol and the LDA: 7 changes are off by 132%, 122% and 136% of their mean size (mark 50%); the sign is right in 8, 5 and 7 of 10 (mark 80%). That misses. Scored again afterwards, with each polar cell's own permittivity: 7 changes are off by 62%, 72% and 63% of their mean size; the sign is right in 8, 6 and 7 of 10.", "SrTiO₃'s permittivity between ±1 MV/cm at room temperature, from a fit that is probably extrapolated, and which of two directions in rutile a field lowers more, in r²SCAN+rVV10, PBEsol and the LDA: 1 value is off by 39%, 54% and 17%, or with signs 39%, 54% and 17% (mark 30%); the sign is right in 1, 1 and 1 of 1 (mark 100%). That misses.", "Undoped oxides' soft modes at room temperature, in r²SCAN+rVV10, PBEsol and the LDA: 11 values are off by a mean 17%, 27% and 15%, or with signs −14%, −27% and −9% (mark 15%). That misses.", "Undoped oxides' lattice constants at room temperature, in r²SCAN+rVV10, PBEsol and the LDA: 12 values are off by a mean 0.2%, 0.3% and 1.2%, or with signs −0.2%, −0.3% and −1.2% (mark 0.5%). That passes.", "Undoped oxides' optical permittivity, which for the first method is PBEsol's on its structure, in r²SCAN+rVV10, PBEsol and the LDA: 7 values are off by a mean 15%, 16% and 15%, or with signs 15%, 16% and 15% (mark 10%). That misses.", "Undoped oxides' gaps, mostly optical ones, in HSE06, the dielectric-dependent hybrid, r²SCAN+rVV10, PBEsol and the LDA: 18 values are off by a mean 8%, 6%, 29%, 42% and 40%, or with signs −2.6%, 3.0%, −29%, −42% and −40% (mark 10%); 11 changes are off by 38%, 20%, 38%, 48% and 43% of their mean size (mark 50%); the sign is right in 10, 11, 10, 9 and 10 of 11 (mark 80%). That passes.", "Undoped rutile TiO₂ is much too soft here. Its permittivity in r²SCAN+rVV10 is about 270 along a and 440 along c, against a measured 90 and 167 at room temperature, and 115 and 251 at 4 K (Samara and Peercy). So it probably turns polar too readily with strain or dopants. In PBEsol even the stress-free crystal distorts, by its vibration at (½, ½, ¼), which the real one doesn't.", "A ferroelectric cell's permittivity is that of one frozen domain. So a dopant or strain that makes it more polar can lower it here, and yet raise it at room temperature, by bringing the Curie point nearer. No such permittivity has a check against measurements.", "A finer k-mesh moved a soft mode's force constant by up to 0.1 eV/Å² in rutile, anatase and SrTiO₃, which is about 3% of a permittivity of 100, and 30% of one of 1,000. Equivalent axes can differ by as much. Four cases were repeated whole on finer meshes, which moved their gaps by under 1%.", "In the first 63 repeats in Quantum ESPRESSO, with other potentials, PBEsol's 1/ε differed by a median 3%. Soft crystals differed more: KTaO₃'s permittivity was about 330 here and 2,500 there, and BaO's 109 and 75.", "A doped cell is one arrangement, and not an average over them. So the arrangement, and the cell's shape, can decide the sign of a change, and of a trend with the share.", "The learned potential slightly favours polar forms. Of the first 135 cells that were searched again from another seed, two ended lower, by 1 and 4 meV per formula unit. "], "doubts": ["Some of these results are doubtful; see the notes after them."], "static_permittivity_along_a_b_c": {"r²SCAN+rVV10": [55.7, 52.7, 63.0], "PBEsol": [55.8, 52.2, 69.9], "LDA": [65.1, 59.7, 68.2]}, "mean_static_permittivity": {"r²SCAN+rVV10": 57.1, "PBEsol": 59.3, "LDA": 64.3}, "principal_static_permittivities": {"r²SCAN+rVV10": [51.4, 53.7, 66.2], "PBEsol": [51.7, 53.9, 72.2], "LDA": [55.6, 62.8, 74.5]}, "optical_permittivity_along_a_b_c": {"PBEsol on the r²SCAN+rVV10 structure": [6.63, 6.53, 7.67], "PBEsol": [6.55, 6.45, 7.63], "LDA": [6.83, 6.72, 7.85]}, "along c (the most polarisable axis in PBEsol)": {"static_permittivity's_numerical_range": {"r²SCAN+rVV10": [61.9, 64.0], "PBEsol": [68.5, 71.3], "LDA": [67.0, 69.4]}, "permittivity_between_fields_of_±1_MV_per_cm": {"r²SCAN+rVV10": 63.0, "PBEsol": 69.7, "LDA": 68.0}, "polarisation_gained_in_each_field_uC_per_cm2": {"r²SCAN+rVV10": [5.46, 5.52], "PBEsol": [6.0, 6.16], "LDA": [5.89, 5.97]}, "energy_stored_in_each_field_J_per_cm3": {"r²SCAN+rVV10": [2.73, 2.76], "PBEsol": [2.96, 3.08], "LDA": [2.92, 2.97]}}, "soft_mode_along_a_b_c_per_cm": {"r²SCAN+rVV10": [97, 133, 204], "PBEsol": [123, 128, 149], "LDA": [84, 84, 151]}, "its_share_of_the_ions'_permittivity": {"r²SCAN+rVV10": [0.1, 0.21, 0.32], "PBEsol": [0.24, 0.27, 0.13], "LDA": [0.19, 0.12, 0.1]}, "the_cell's_lowest_and_highest_optical_vibration_per_cm": {"PBEsol": [95, 834]}, "gap_eV": {"r²SCAN+rVV10": 1.9, "PBEsol": 1.67, "LDA": 1.58, "HSE06": 3.01, "dielectric-dependent hybrid": 2.85}, "dielectric-dependent_hybrid's_share_of_exact_exchange": 0.144, "space_group": {"r²SCAN+rVV10": "P1, with a polar distortion", "PBEsol": "P1, with a polar distortion", "LDA": "P1, with a polar distortion"}, "a_b_c_A": {"r²SCAN+rVV10": [4.572, 4.568, 2.926], "PBEsol": [4.585, 4.582, 2.917], "LDA": [4.535, 4.533, 2.896]}, "angles_deg": {"r²SCAN+rVV10": [90.0, 90.1, 89.0], "PBEsol": [90.0, 90.1, 89.0], "LDA": [90.0, 90.1, 89.3]}, "volume_per_formula_unit_A3": {"r²SCAN+rVV10": 30.55, "PBEsol": 30.64, "LDA": 29.76}, "mean_polar_shift_of_Ti_along_a_b_c_A": {"r²SCAN+rVV10": [-0.016, 0.015, -0.033], "PBEsol": [-0.018, 0.014, -0.034], "LDA": [-0.01, 0.017, -0.031]}, "polarisation_of_the_ions'_shifts_by_formal_charges_uC_per_cm2": {"r²SCAN+rVV10": 11.9, "PBEsol": 12.2, "LDA": 12.1}, "what_explains_them_in_r²SCAN+rVV10": {"by_element": {"Ti": {"mean_bond_A": 1.933, "shortest_bond_A": 1.801, "coordination": 5.5, "largest_shift_A": 0.24, "mean_PBEsol_born_charge_along_a_b_c_e": [5.62, 5.66, 6.92]}, "V": {"mean_bond_A": 1.798, "shortest_bond_A": 1.714, "coordination": 4.4, "largest_shift_A": 0.27, "mean_PBEsol_born_charge_along_a_b_c_e": [6.37, 5.34, 6.12]}, "Al": {"mean_bond_A": 1.913, "shortest_bond_A": 1.876, "coordination": 6.0, "largest_shift_A": 0.03, "mean_PBEsol_born_charge_along_a_b_c_e": [3.28, 3.51, 4.32]}, "O": {"largest_shift_A": 0.1, "mean_PBEsol_born_charge_along_a_b_c_e": [-2.71, -2.68, -3.25]}}, "framework's_bonds": {"ideal": 48, "lost": 0, "new": 0}, "valence_edge": {"over_the_mean_potential_at_the_oxygen_cores_eV": 122.87, "elements'_shares": {"O": 0.98}}, "conduction_edge": {"over_the_mean_potential_at_the_oxygen_cores_eV": 124.77, "elements'_shares": {"V": 0.59, "Ti": 0.26, "O": 0.15}}}, "changes": {"from": "rutile TiO₂, stress-free", "1000 over the mean static permittivity": {"r²SCAN+rVV10": 14.4, "PBEsol": 14.8, "LDA": 11.4, "methods_agree_on_the_sign": "yes"}, "the permittivity between fields of ±1 MV/cm along the most polarisable axis": {"r²SCAN+rVV10": -241.0, "PBEsol": -345.3, "LDA": -204.0, "methods_agree_on_the_sign": "yes"}, "the gap, in eV": {"r²SCAN+rVV10": -0.31, "PBEsol": -0.2, "LDA": -0.26, "HSE06": -0.39, "dielectric-dependent hybrid": -0.15, "methods_agree_on_the_sign": "yes"}}, "r²SCAN+rVV10_structure": {"cell_A": [[4.611, 4.607, -0.003], [4.533, -4.529, -0.002], [-4.569, -0.038, -5.85]], "fractional_positions": {"Ti": "0.3669 0.8925 0.7693; 0.1179 0.6265 0.2651; 0.2856 0.2539 0.5012; 0.9824 0.9872 0.0019; 0.7238 0.7320 0.4880; 0.5268 0.5107 0.0000", "V": "0.9097 0.3559 0.7477", "Al": "0.6200 0.1243 0.2498", "O": "0.3778 0.1813 0.7487; 0.3757 0.5724 0.7477; 0.0510 0.7527 0.5020; 0.4398 0.7490 0.4964; 0.1213 0.3214 0.2485; 0.1237 0.9293 0.2514; 0.1840 0.4913 0.9807; 0.8722 0.0800 0.7493; 0.8712 0.6777 0.7483; 0.5595 0.2513 0.4965; 0.9394 0.2542 0.5070; 0.6224 0.4242 0.2457; 0.3042 0.0049 0.0068; 0.6947 0.0040 0.0085; 0.6242 0.8241 0.2494; 0.8060 0.4991 0.9905"}}, "notes_on_the_results": {"doubts": ["In r²SCAN+rVV10, PBEsol and the LDA the cell is polar, so its permittivity may be a frozen ferroelectric's, and far from that at room temperature."]}, "run_times": ["a search with the learned potential PET-MAD, 4 runs (24 atoms): 91 to 144 s each on 16 vCPUs (AMD EPYC).", "PBEsol relaxation in VASP, 22 runs (24 atoms): 87 to 1,107 s each on 16 vCPUs (AMD EPYC, Intel Xeon).", "PBEsol forces on displaced atoms in VASP, 15 runs (24 atoms): 553 to 1,518 s each on 16 vCPUs (AMD EPYC, Intel Xeon).", "r²SCAN+rVV10 relaxation in VASP, 4 runs (24 atoms): 376 to 1,292 s each on 16 vCPUs (AMD EPYC, Intel Xeon).", "PBEsol permittivity and Born charges by perturbation theory in VASP, 3 runs (24 atoms): 706 to 1,043 s each on 16 vCPUs (AMD EPYC, Intel Xeon).", "r²SCAN+rVV10 forces on displaced atoms in VASP, 10 runs (24 atoms): 450 to 1,421 s each on 16 vCPUs (AMD EPYC, Intel Xeon).", "r²SCAN+rVV10 relaxation under constant forces in VASP, 2 runs (24 atoms): 1,242 to 1,727 s each on 16 vCPUs (AMD EPYC).", "r²SCAN+rVV10 levels on a fine mesh in VASP (24 atoms): 502 s on 16 vCPUs (AMD EPYC).", "PBEsol relaxation under constant forces in VASP, 2 runs (24 atoms): 212 to 312 s each on 16 vCPUs (AMD EPYC, Intel Xeon).", "PBEsol levels on a fine mesh in VASP, 5 runs (24 atoms): 205 to 482 s each on 16 vCPUs (AMD EPYC).", "LDA relaxation in VASP, 4 runs (24 atoms): 80 to 435 s each on 16 vCPUs (AMD EPYC, Intel Xeon).", "LDA forces on displaced atoms in VASP, 3 runs (24 atoms): 336 to 758 s each on 16 vCPUs (AMD EPYC, Intel Xeon).", "LDA permittivity and Born charges by perturbation theory in VASP (24 atoms): 794 s on 16 vCPUs (AMD EPYC).", "LDA relaxation under constant forces in VASP, 2 runs (24 atoms): 187 to 293 s each on 16 vCPUs (AMD EPYC, Intel Xeon).", "LDA levels on a fine mesh in VASP (24 atoms): 223 s on 16 vCPUs (AMD EPYC).", "HSE06 single point in VASP, 4 runs (24 atoms): 456 to 648 s each on 32 vCPUs (AMD EPYC, Intel Xeon).", "dielectric-dependent hybrid single point in VASP (24 atoms): 509 s on 32 vCPUs (AMD EPYC).", "a search with the learned potential PET-MAD, 2 runs (24 atoms): 102 to 104 s each on 32 vCPUs (AMD EPYC, Intel Xeon)."]}